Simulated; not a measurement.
{"formula": "C10H8O6Zn", "space_group": "C2/c", "property": "surface energy and band edges", "of": {"face": "(1 1 1)", "termination": "H (out of HC2), with H (out of H2C2) at 0.40 Å, HC (out of ZnHCO3) at 0.76 Å, H at 1.48 Å, H at 1.56 Å, HO at 1.98 Å, C at 2.12 Å, ZnO3 (out of ZnHCO3) at 2.57 Å, HC2 (out of H2C2) at 2.99 Å, 2 C (out of HC2) at 3.29 Å and HO2 at 3.52 Å beneath it as cut"}, "method": {"name": "r²SCAN+rVV10 on a slab, with HSE06 for the band edges that are marked so", "program": "dft", "known_error": "In our tests on ten faces, ionisation energies were on average 0.4 eV off in HSE06 and 0.8 in r²SCAN, and up to 1.1 and 1.7 too low (MgO), and seven faces' affinities 0.3 and 0.4 eV off on average, and up to 0.9 and 1.2; the surface energy is untested."}, "notes": ["The band edges are the crystal's own, and leave out the face's states in the gap.", "The cut isn't flat, but goes round some atoms.", "The cut breaks 2.0 Zn–O (1.95 Å) bonds per nm², besides 2.0 Zn–O (2.56 Å) contacts, for the two new faces together.", "The slab is bare and stoichiometric. A learned potential (PET-OMat) chose its cut and starting positions, from which r²SCAN+rVV10 relaxed it, with its middle held. A reconstruction may have been missed.", "The remaining notes are on the crystal's structure and ground state.", "The gap in r²SCAN+rVV10 is typically 20 to 30% too narrow, by our tests."], "caution": "Some of these results are doubtful; see the notes after them.", "structure": {"cell": {"a": 16.44, "b": 8.464, "c": 7.261, "beta": 97.66}, "sites": [["Zn", "4e", 0, 0.0859, 0.25], ["H", "8f", 0.0524, 0.3965, 0.018], ["H", "8f", 0.1393, 0.5078, 0.122], ["H", "8f", 0.1533, 0.3256, 0.0046], ["H", "8f", 0.24, 0.0989, 0.7852], ["C", "8f", 0.0965, 0.128, 0.5945], ["C", "8f", 0.1145, 0.3898, 0.0905], ["C", "8f", 0.1741, 0.1936, 0.5405], ["C", "8f", 0.178, 0.2791, 0.3752], ["C", "8f", 0.2461, 0.1662, 0.6613], ["O", "8f", 0.0278, 0.1641, 0.5037], ["O", "8f", 0.1024, 0.0375, 0.7337], ["O", "8f", 0.1077, 0.3055, 0.2583]], "relaxed_in": "r²SCAN+rVV10", "starting_structure": "a measured one from the Crystallography Open Database", "slab": {"atoms": 200, "thickness_A": 20.2, "surface_cell": {"a": 9.25, "b": 11.15, "gamma": 105.7}}}, "values": {"surface_energy_J_per_m2": 0.25, "ionisation_energy_eV": 5.37, "electron_affinity_eV": 2.76, "ionisation_energy_hse06_eV": 5.84, "electron_affinity_hse06_eV": 2.43, "gap_at_face_eV": 2.41, "empty_surface_states_below_conduction_bottom_eV": 0.2, "tensile_surface_stress_averaged_over_directions_N_per_m": -0.3, "outer_atoms_move_out_from_slab_middle_A": {"H": -0.29}}, "ground_state": {"method": "r²SCAN+rVV10", "program": "dft", "energy_above_hull_meV_per_atom": 234, "magnetic_order": "none"}, "notes_on_the_results": {"notes": ["Relaxing moves O atoms by up to 2.5 Å, so the values are of a face that has rearranged, and may no longer end as it was cut.", "The gap at the face isn't converged with thickness: a thinner slab's is at most 2.09 eV."]}, "run_times": {"this_property": ["The learned potential PET-OMat, first guess at the structure, which DFT may not use (50 atoms): 21 s on 4 vCPUs (Intel Xeon).", "The learned potential PET-OMat, screening and relaxations of candidate slabs, 6 runs: from 9 s (at most 128 atoms) to 27 min (at most 200 atoms, 8 faces) on 16 vCPUs, summing to 52 min.", "r²SCAN+rVV10 relaxation in a fixed cell, 6 runs (cell with vacuum): from 38 s (150 atoms, 3 k-points, 10 steps) to 3.5 min (200 atoms, 4 k-points, 19 steps) on 16 vCPUs, summing to 10 min.", "r²SCAN+rVV10 single point, 12 runs: from 7 s (50 atoms, 30 k-points) to 2.1 min (250 atoms, 6 k-points, cell with vacuum) on 16 vCPUs, summing to 8.6 min.", "r²SCAN+rVV10 single point with band energies, 5 runs: from 5 s (50 atoms, 18 k-points, bands at 1 k-point) to 4.1 min (200 atoms, 6 k-points, bands at 14 k-points, cell with vacuum) on 16 vCPUs, summing to 7.6 min.", "HSE06 single point with band energies (50 atoms, 30 k-points, bands at 4 k-points): 45 s on 32 vCPUs (Intel Xeon).", "HSE06 single point, 3 runs (cell with vacuum): from 64 s (150 atoms, 2 k-points) to 5.0 min (150 atoms, 4 k-points) on 16 vCPUs, summing to 8.1 min.", "Together these used 24 vCPU-hours.", "These runs were for 3 cuts of its faces together."]}}